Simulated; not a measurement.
{"formula": "AuSeO3", "space_group": "P-1", "property": "point defect", "of": {"defect": "F on O's site", "site": ["O", "2i", 0.3893, 0.0554, 0.8208]}, "method": {"name": "HSE06 supercell at one k-point, with the atoms held where r²SCAN+rVV10 left them after a search in PBEsol, and corrected for its size", "program": "VASP 6.6.1, with our DFT code for the band gap and the permittivities, and pydefect 0.10.1 for the correction"}, "notes": ["Charges from +1 to −1 were calculated, in a supercell of 60 atoms whose images lie 9.7 Å apart. There, at one mean-value k-point, away from Γ, VASP relaxed 14 defect structures with PBEsol, and then, with r²SCAN+rVV10, the best at each charge that the defect held. A relaxation stops, often at its first step in the second functional, once it is predicted to gain under 4 meV more in the first or 8 meV in the second, and that gain is counted. One that runs out of steps may have up to 50 meV left. The size correction (after Kumagai and Oba) uses a static permittivity of 4.7 to 10.0 by axis. Of three sites it is on the one that is lowest at a charge of +1, by 0.21 and 0.37 eV in PBEsol. Its other charges were started only there, and on another site its levels may differ.", "Only the nearest neighbours are listed, so longer bonds may be left out.", "The remaining notes are on the crystal's structure and ground state.", "In our tests on compounds of Rh, Ir, Pd, Pt or Au with oxygen or a halogen, the gap in r²SCAN+rVV10 was typically 30 to 50% narrower than HSE06's, which may itself be too wide.", "With spin–orbit coupling a gap in r²SCAN+rVV10 is usually too narrow, so it needn't be nearer the real one than the gap without."], "caution": "Some of these results are doubtful; see the notes after them.", "values": {"host_band_gap_eV": 2.28, "stable_charges": [1, 0, -1], "transition_levels": [{"charges": "+1/0", "above_valence_band_eV": 1.05, "below_conduction_band_eV": 1.24}, {"charges": "0/-1", "above_valence_band_eV": 1.71, "below_conduction_band_eV": 0.57}]}, "structure": {"cell": {"a": 4.481, "b": 4.754, "c": 7.35, "alpha": 80.81, "beta": 79.92, "gamma": 87.64}, "sites": [["Au", "1a", 0, 0, 0], ["Au", "1b", 0, 0, 0.5], ["Se", "2i", 0.4573, 0.6063, 0.2477], ["O", "2i", 0.1781, 0.6284, 0.1081], ["O", "2i", 0.265, 0.663, 0.4571], ["O", "2i", 0.3893, 0.0554, 0.8208]], "relaxed_in": "r²SCAN+rVV10", "starting_structure": "a calculated one from the Alexandria database"}, "ground_state": {"method": "r²SCAN+rVV10", "program": "our DFT code", "energy_above_hull_meV_per_atom": 33, "magnetic_order": "none"}, "notes_on_the_results": {"notes": ["VASP then ran HSE06 on three of the defect's structures and on the perfect cell, with the atoms held. Those are the states that were stable in r²SCAN or might become so, and the hybrid hasn't tested any other charge. The valence-band top is the perfect cell's highest level, moved by r²SCAN's step from its k-point to the true top, and the gap of 2.3 eV is HSE06's by our DFT code. These values leave out spin–orbit coupling, which narrows the ground state's gap by 0.14 eV.", "As the Fermi level rises through the gap, the defect's charge goes from +1 to 0, then −1. (+1/0) lies 1.05 eV above the valence-band top and 1.24 eV below the conduction-band bottom. (0/−1) lies 1.71 eV above the valence-band top and 0.57 eV below the conduction-band bottom.", "Counting from the valence-band top, the study from r²SCAN+rVV10's energies, in the same gap, has (+1/0) at 1.17 eV; (0/−1) at 1.58 eV.", "At a charge of +1, it has 1 Au at 1.97 Å and 1 Se at 2.24 Å, where O had 1 Se at 1.74 Å and 1 Au at 1.99 Å, and lies 0.4 Å off the site. At a charge of 0, with one unpaired electron and 59% of the atoms' spin on one Au, it has 1 Se at 1.91 Å and 1 Au at 2.22 Å, where O had 1 Se at 1.74 Å and 1 Au at 1.99 Å, and lies 0.4 Å off the site. At a charge of −1, it has 1 Se at 1.86 Å, where O had 1 Se at 1.74 Å and 1 Au at 1.99 Å (of which 1 Au is now 2.83 Å away), and lies 1.1 Å off the site.", "At a charge of −1 at least one starting structure didn't settle, or rearranged the whole cell, and is left out.", "The remaining notes are on the crystal's structure and ground state.", "The crystal's relaxation moved far from the starting structure.", "Learned potentials relaxed some other structures of this formula and put them higher, and DFT didn't calculate them, so one may still be lower."], "on_the_method": {"known_error": "Twenty donors' levels were 0.13 eV from measured ones on average, but the eight deeper than 0.1 eV were 0.3 off and the worst 1.2."}}, "run_times": {"this_property": ["Our DFT code, r²SCAN single point (10 atoms, 72 k-points): 12 s on 4 vCPUs (AMD EPYC).", "Our DFT code, r²SCAN single point (10 atoms, 280 k-points): 10 s on 16 vCPUs (AMD EPYC).", "Our DFT code, r²SCAN single point with band energies (10 atoms, 72 k-points, bands at 239 k-points): 7 s on 16 vCPUs (AMD EPYC).", "Our DFT code, r²SCAN single point with band energies (10 atoms, 72 k-points, bands at 67 k-points): 24 s on 4 vCPUs (AMD EPYC).", "Our DFT code, HSE06 single point with band energies (10 atoms, 108 k-points, bands at 6 k-points): 2.3 min on 16 vCPUs (AMD EPYC).", "Our DFT code, r²SCAN single point with band energies (10 atoms, 126 k-points, bands at 4 k-points): 14 s on 4 vCPUs (AMD EPYC).", "Our DFT code, r²SCAN DFPT Γ-point phonons, permittivity and Born charges with their ground state (10 atoms, 168 k-points, further k-points of its own for the field's response): 67 s on 16 vCPUs (AMD EPYC).", "pydefect, finite-size charge corrections, 15 runs: 2 to 3 s each on 4 vCPUs, summing to 33 s.", "Its runs, timed or not, include those on the perfect crystal, and the semilocal search for the defect's structures."]}}